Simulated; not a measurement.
{"formula": "Cu3NbTe2Se2", "space_group": "Cmm2", "property": "band gap", "method": {"name": "HSE06, without phonons or spin–orbit coupling, but for the values that name the coupling", "program": "dft", "known_error": "In our tests on nine compounds of Cu with an early transition metal, HSE06 was usually too wide, by 0.3 eV on average, and in two such oxides of Ag it was within 0.25."}, "notes": ["The change that spin–orbit coupling makes to the gap is from HSE06 made self-consistent with it.", "Coordinates of k are in the reciprocal axes of the conventional cell."], "structure": {"cell": {"a": 8.076, "b": 8.251, "c": 5.742}, "sites": [["Cu", "2a", 0, 0, 0], ["Cu", "4c", 0.25, 0.25, 0.4865], ["Nb", "2a", 0, 0, 0.4936], ["Te", "4d", 0.2685, 0, 0.7588], ["Se", "4e", 0, 0.2421, 0.2472]], "relaxed_in": "r²SCAN+rVV10", "starting_structure": "a calculated one from the Materials Project"}, "values": {"band_gap_eV": 1.6, "gap_type": "indirect", "valence_top_at": "zone-boundary point k = (0, 1, 0.5)", "conduction_bottom_at": "zone-boundary point k = (0, 0, 0.5)", "least_direct_gap_eV": 2.12, "least_direct_gap_at": "zone-boundary point k = (0, 0, 0.5)", "band_gap_with_spin_orbit_eV": 1.52, "least_direct_gap_with_spin_orbit_eV": 2.11}, "ground_state": {"method": "r²SCAN+rVV10", "program": "dft", "energy_above_hull_meV_per_atom": 2, "band_gap_eV": 1.11, "band_gap_with_spin_orbit_eV": 1.06, "magnetic_order": "none"}, "run_times": {"this_property": ["HSE06 single point with band energies, 2 runs (8 atoms): 12 s (3×3×3 k-mesh, bands at 2 k-points) and 44 s (108 k-points, bands at 7 k-points) on 16 vCPUs (AMD EPYC).", "HSE06+SOC single point with band energies (8 atoms, 3×3×3 k-mesh, bands at 2 k-points): 1.9 min on 16 vCPUs (AMD EPYC).", "Together these used 46 vCPU-minutes."]}}